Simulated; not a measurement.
{"formula": "Mn5Pd6Au", "space_group": "Immm", "property": "plasma frequency and Fermi velocity", "method": {"name": "r²SCAN", "program": "The DFT code and BoltzTraP2 26.3.1", "known_error": "In our tests on 28 metals, its plasma frequencies missed the measured ones by 13% in the median and were mostly too high, most of all in the magnets Fe and FeSn, at 1.7 and 2.6 times the measured."}, "notes": ["BoltzTraP2 interpolated the bands from 288 irreducible k-points. The sums over the Fermi surface are at 300 K, without spin–orbit coupling. The plasma frequency is Drude's, unscreened. All electrons are taken to have one mean free path λ, which isn't calculated. Correlations that make electrons heavier are left out.", "These are the figures of the magnetic order that is given, and can change much with that order.", "The remaining notes are on the crystal's structure and ground state.", "r²SCAN can give a metal moments that are too large, or that the real one lacks, and can choose the wrong order.", "r²SCAN's large moments on Mn made several metals' volumes over 5% too large in our tests."], "structure": {"cell": {"a": 4.036, "b": 7.369, "c": 12.102}, "sites": [["Mn", "2a", 0, 0, 0], ["Mn", "4i", 0, 0, 0.3375], ["Mn", "4j", 0.5, 0, 0.1697], ["Pd", "4h", 0, 0.2653, 0.5], ["Pd", "8l", 0, 0.2416, 0.1692], ["Au", "2d", 0.5, 0, 0.5]], "relaxed_in": "r²SCAN", "starting_structure": "a calculated one from the Alexandria database"}, "values": {"plasma_frequency_eV": 3.19, "rms_fermi_velocity_1e5_m_per_s": 5.69, "resistivity_times_mean_free_path_1e-16_ohm_m2": 29.5, "lowest_plasma_frequency_eV": 3.07, "highest_plasma_frequency_eV": 3.26, "resistivity_times_mean_free_path_along_best_axis_1e-16_ohm_m2": 26.6, "resistivity_times_mean_free_path_along_worst_axis_1e-16_ohm_m2": 35.2}, "ground_state": {"method": "r²SCAN", "program": "dft", "energy_above_hull_meV_per_atom": 0, "magnetic_order": "antiferromagnetic"}, "notes_on_the_results": {"notes": ["The plasma frequency is 3.26 eV along b, 3.25 along a and 3.07 along c, with a root mean square of 3.19. On their own k-mesh, these sums have 0.18 states per eV and atom at the Fermi level.", "The resistivity times λ is 26.6 × 10⁻¹⁶ Ω m² along b, 28.0 along a and 35.2 along c, with a harmonic mean of 29.5."]}, "run_times": {"this_property": ["r²SCAN single point with band energies, 8 runs (24 atoms, 240 k-points, spin-polarised): from 86 s (bands at 48 k-points) to 4.1 min (bands at 160 k-points) on 16 vCPUs (Intel Xeon), summing to 23 min.", "BoltzTraP2, band interpolation and Boltzmann transport, 3 runs (24 atoms, 14 bands): from 5 s (48 irreducible k-points) to 11 s (288 irreducible k-points) on 4 vCPUs (AMD EPYC), summing to 22 s.", "Together these used 6.1 vCPU-hours."]}}